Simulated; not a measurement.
{"series": "A free film of a compound in the phase non-polar orthorhombic (Pbcn) with (011) faces, 8 layers of cations thick, at its crystal's own lattice, bare", "what_changes": "the compound", "about": "These values are gathered from the members' own records, and the series may have further members that aren't given here. A pair of members is compared in the methods that have both. The methods disagree on it if two put it in opposite orders, each by more than any stated margin, and it's otherwise too close to tell if one is within that margin. Signs are counted likewise. A percentage is null where the mean size is within the margin. Agreement between methods doesn't show that they're right.", "quantities": [{"quantity": "the mean surface energy of its two faces, in J/m²", "methods_and_checks": ["Single points, in VASP unless another code is named, on r²SCAN+rVV10 structures that the learned potential PET-MAD searched, at 0 K with static nuclei. One-shot HSE06 is HSE06's energy and levels on r²SCAN+rVV10's orbitals, without self-consistency. r²SCAN+rVV10's bare surface energies, as means over Wulff shapes, against 17 measured on oxides, nearly all by calorimetry on powders: 28% off on average (our mark is 25%), and 7 are too large in size; the changes between them are 79% off (mark 50%), and 37 of 49 go the right way. This missed our marks. The measurements disagree too: monoclinic ZrO2 has 3.45 J/m² by its heat of solution (Radha et al., 2009), and 1.93 by that of adsorbing water (Drazin and Castro, 2015). r²SCAN+rVV10's shifts of the outer atoms, against 18 from diffraction on TiO2, Al2O3, MgO and ZnO: 64% off on average (our mark is 40%), and 12 are too large in size; 16 of 18 have the right sign. This missed our marks. A search with twice the effort, from another seed, found a lower form, by over 0.02 J/m², in 0 of 40 bare films that keep their phase. The largest gain was 0.00 J/m², or 0% of their mean surface energy. The records give the forms so found, but a film with no such start may have missed as much."], "members": [{"member": "HfO2", "r²SCAN+rVV10": 2.073, "r²SCAN": 1.857, "PBEsol": 1.699, "LDA": 1.882, "one-shot HSE06": 1.712, "HSE06": 1.708}, {"member": "ZrO2", "note": "A film that we count as having left this phase is 0.10 J/m² lower in r²SCAN+rVV10. ZrO2's free Pbcn crystal isn't quite a minimum in r²SCAN+rVV10. Any faces with which it leaves its phase are passed over, so its faces needn't be those that it has at other thicknesses.", "r²SCAN+rVV10": 1.88, "r²SCAN": 1.706, "PBEsol": 1.516, "LDA": 1.637, "one-shot HSE06": 1.63, "HSE06": 1.622}, {"member": "Hf0.5Zr0.5O2", "r²SCAN+rVV10": 1.944, "r²SCAN": 1.734, "PBEsol": 1.584, "LDA": 1.773, "one-shot HSE06": 1.603, "HSE06": 1.599}], "agreement": {"margin": 0.02, "all methods": {"on_each_member's_sign": {"agree": 3, "disagree": 0}, "on_each_pair's_order": {"agree": 2, "disagree": 1}}, "r²SCAN against r²SCAN+rVV10": {"on_each_member's_sign": {"agree": 3, "disagree": 0}, "on_each_pair's_order": {"agree": 3, "disagree": 0}, "mean_difference": -0.2, "mean_absolute_difference_as_percent_of_the_mean_size": 10.2, "mean_absolute_difference_in_changes_between_members_as_percent_of_their_mean_size": 21.8}, "PBEsol against r²SCAN+rVV10": {"on_each_member's_sign": {"agree": 3, "disagree": 0}, "on_each_pair's_order": {"agree": 3, "disagree": 0}, "mean_difference": -0.366, "mean_absolute_difference_as_percent_of_the_mean_size": 18.6, "mean_absolute_difference_in_changes_between_members_as_percent_of_their_mean_size": 7.3}, "LDA against r²SCAN+rVV10": {"on_each_member's_sign": {"agree": 3, "disagree": 0}, "on_each_pair's_order": {"agree": 3, "disagree": 0}, "mean_difference": -0.202, "mean_absolute_difference_as_percent_of_the_mean_size": 10.3, "mean_absolute_difference_in_changes_between_members_as_percent_of_their_mean_size": 37.3}, "one-shot HSE06 against r²SCAN+rVV10": {"on_each_member's_sign": {"agree": 3, "disagree": 0}, "on_each_pair's_order": {"agree": 2, "disagree": 1}, "mean_difference": -0.317, "mean_absolute_difference_as_percent_of_the_mean_size": 16.1, "mean_absolute_difference_in_changes_between_members_as_percent_of_their_mean_size": 57.5}, "HSE06 against r²SCAN+rVV10": {"on_each_member's_sign": {"agree": 3, "disagree": 0}, "on_each_pair's_order": {"agree": 2, "disagree": 1}, "mean_difference": -0.323, "mean_absolute_difference_as_percent_of_the_mean_size": 16.4, "mean_absolute_difference_in_changes_between_members_as_percent_of_their_mean_size": 55.4}}}, {"quantity": "the film's energy over the compound's usual crystal, in meV per cation", "methods_and_checks": ["Single points, in VASP unless another code is named, on r²SCAN+rVV10 structures that the learned potential PET-MAD searched, at 0 K with static nuclei. One-shot HSE06 is HSE06's energy and levels on r²SCAN+rVV10's orbitals, without self-consistency. r²SCAN+rVV10's bare surface energies, as means over Wulff shapes, against 17 measured on oxides, nearly all by calorimetry on powders: 28% off on average (our mark is 25%), and 7 are too large in size; the changes between them are 79% off (mark 50%), and 37 of 49 go the right way. This missed our marks. The measurements disagree too: monoclinic ZrO2 has 3.45 J/m² by its heat of solution (Radha et al., 2009), and 1.93 by that of adsorbing water (Drazin and Castro, 2015). r²SCAN+rVV10's shifts of the outer atoms, against 18 from diffraction on TiO2, Al2O3, MgO and ZnO: 64% off on average (our mark is 40%), and 12 are too large in size; 16 of 18 have the right sign. This missed our marks. A search with twice the effort, from another seed, found a lower form, by over 0.02 J/m², in 0 of 40 bare films that keep their phase. The largest gain was 0.00 J/m², or 0% of their mean surface energy. The records give the forms so found, but a film with no such start may have missed as much."], "members": [{"member": "HfO2", "r²SCAN+rVV10": 732.5, "r²SCAN": 641.1, "PBEsol": 634.9, "LDA": 740.5, "one-shot HSE06": 571.1, "HSE06": 569.8}, {"member": "ZrO2", "note": "A film that we count as having left this phase is 0.10 J/m² lower in r²SCAN+rVV10. ZrO2's free Pbcn crystal isn't quite a minimum in r²SCAN+rVV10. Any faces with which it leaves its phase are passed over, so its faces needn't be those that it has at other thicknesses.", "r²SCAN+rVV10": 706.0, "r²SCAN": 637.4, "PBEsol": 613.9, "LDA": 689.0, "one-shot HSE06": 597.1, "HSE06": 598.3}, {"member": "Hf0.5Zr0.5O2", "r²SCAN+rVV10": 711.1, "r²SCAN": 624.1, "PBEsol": 618.3, "LDA": 722.7, "one-shot HSE06": 559.7, "HSE06": 560.5}], "agreement": {"margin": 3.0, "all methods": {"on_each_member's_sign": {"agree": 3, "disagree": 0}, "on_each_pair's_order": {"agree": 1, "disagree": 2}}, "r²SCAN against r²SCAN+rVV10": {"on_each_member's_sign": {"agree": 3, "disagree": 0}, "on_each_pair's_order": {"agree": 2, "disagree": 1}, "mean_difference": -82.3, "mean_absolute_difference_as_percent_of_the_mean_size": 11.5, "mean_absolute_difference_in_changes_between_members_as_percent_of_their_mean_size": 86.0}, "PBEsol against r²SCAN+rVV10": {"on_each_member's_sign": {"agree": 3, "disagree": 0}, "on_each_pair's_order": {"agree": 3, "disagree": 0}, "mean_difference": -94.2, "mean_absolute_difference_as_percent_of_the_mean_size": 13.1, "mean_absolute_difference_in_changes_between_members_as_percent_of_their_mean_size": 20.8}, "LDA against r²SCAN+rVV10": {"on_each_member's_sign": {"agree": 3, "disagree": 0}, "on_each_pair's_order": {"agree": 3, "disagree": 0}, "mean_difference": 0.867, "mean_absolute_difference_as_percent_of_the_mean_size": 1.7, "mean_absolute_difference_in_changes_between_members_as_percent_of_their_mean_size": 107.9}, "one-shot HSE06 against r²SCAN+rVV10": {"on_each_member's_sign": {"agree": 3, "disagree": 0}, "on_each_pair's_order": {"agree": 1, "disagree": 2}, "mean_difference": -141.0, "mean_absolute_difference_as_percent_of_the_mean_size": 19.6, "mean_absolute_difference_in_changes_between_members_as_percent_of_their_mean_size": 198.1}, "HSE06 against r²SCAN+rVV10": {"on_each_member's_sign": {"agree": 3, "disagree": 0}, "on_each_pair's_order": {"agree": 1, "disagree": 2}, "mean_difference": -140.0, "mean_absolute_difference_as_percent_of_the_mean_size": 19.6, "mean_absolute_difference_in_changes_between_members_as_percent_of_their_mean_size": 207.5}}}, {"quantity": "the film's gap, in eV", "methods_and_checks": ["Single points, in VASP unless another code is named, on r²SCAN+rVV10 structures that the learned potential PET-MAD searched, at 0 K with static nuclei. One-shot HSE06 is HSE06's energy and levels on r²SCAN+rVV10's orbitals, without self-consistency. The crystals' ionisation energies in HSE06, one-shot or self-consistent, against 9 from photoemission on oxides and GaN: 7% off on average (our mark is 10%), and 3 are too large in size; the changes between them are 71% off (mark 50%), and 24 of 27 go the right way. This missed our marks. A search with twice the effort, from another seed, found a lower form, by over 0.02 J/m², in 0 of 40 bare films that keep their phase. The largest gain was 0.00 J/m², or 0% of their mean surface energy. The records give the forms so found, but a film with no such start may have missed as much. One-shot gaps are wider than self-consistent ones by 10% in TiO2, 32% in CeO2, and within 5% of them in our other compounds that had both."], "members": [{"member": "HfO2", "r²SCAN+rVV10": 4.77, "one-shot HSE06": 5.94, "HSE06": 5.8}, {"member": "ZrO2", "note": "A film that we count as having left this phase is 0.10 J/m² lower in r²SCAN+rVV10. ZrO2's free Pbcn crystal isn't quite a minimum in r²SCAN+rVV10. Any faces with which it leaves its phase are passed over, so its faces needn't be those that it has at other thicknesses.", "r²SCAN+rVV10": 4.42, "one-shot HSE06": 5.53, "HSE06": 5.36}, {"member": "Hf0.5Zr0.5O2", "r²SCAN+rVV10": 4.45, "one-shot HSE06": 5.67, "HSE06": 5.54}], "agreement": {"margin": 0.05, "all methods": {"on_each_member's_sign": {"agree": 3, "disagree": 0}, "on_each_pair's_order": {"agree": 2, "disagree": 0, "too_close_to_tell": 1}}, "one-shot HSE06 against r²SCAN+rVV10": {"on_each_member's_sign": {"agree": 3, "disagree": 0}, "on_each_pair's_order": {"agree": 2, "disagree": 0, "too_close_to_tell": 1}, "mean_difference": 1.17, "mean_absolute_difference_as_percent_of_the_mean_size": 25.7, "mean_absolute_difference_in_changes_between_members_as_percent_of_their_mean_size": 31.4}, "HSE06 against r²SCAN+rVV10": {"on_each_member's_sign": {"agree": 3, "disagree": 0}, "on_each_pair's_order": {"agree": 2, "disagree": 0, "too_close_to_tell": 1}, "mean_difference": 1.02, "mean_absolute_difference_as_percent_of_the_mean_size": 22.4, "mean_absolute_difference_in_changes_between_members_as_percent_of_their_mean_size": 42.9}}}, {"quantity": "the crystal's ionisation energy through the film's faces, as their mean, in eV", "methods_and_checks": ["Single points, in VASP unless another code is named, on r²SCAN+rVV10 structures that the learned potential PET-MAD searched, at 0 K with static nuclei. One-shot HSE06 is HSE06's energy and levels on r²SCAN+rVV10's orbitals, without self-consistency. The crystals' ionisation energies in HSE06, one-shot or self-consistent, against 9 from photoemission on oxides and GaN: 7% off on average (our mark is 10%), and 3 are too large in size; the changes between them are 71% off (mark 50%), and 24 of 27 go the right way. This missed our marks. A search with twice the effort, from another seed, found a lower form, by over 0.02 J/m², in 0 of 40 bare films that keep their phase. The largest gain was 0.00 J/m², or 0% of their mean surface energy. The records give the forms so found, but a film with no such start may have missed as much. One-shot gaps are wider than self-consistent ones by 10% in TiO2, 32% in CeO2, and within 5% of them in our other compounds that had both."], "members": [{"member": "HfO2", "r²SCAN+rVV10": 8.02, "one-shot HSE06": 8.76, "HSE06": 8.77}, {"member": "ZrO2", "note": "A film that we count as having left this phase is 0.10 J/m² lower in r²SCAN+rVV10. ZrO2's free Pbcn crystal isn't quite a minimum in r²SCAN+rVV10. Any faces with which it leaves its phase are passed over, so its faces needn't be those that it has at other thicknesses.", "r²SCAN+rVV10": 6.38, "one-shot HSE06": 7.13, "HSE06": 7.04}, {"member": "Hf0.5Zr0.5O2", "r²SCAN+rVV10": 7.86, "one-shot HSE06": 8.61, "HSE06": 8.63}], "agreement": {"margin": 0.05, "all methods": {"on_each_member's_sign": {"agree": 3, "disagree": 0}, "on_each_pair's_order": {"agree": 3, "disagree": 0}}, "one-shot HSE06 against r²SCAN+rVV10": {"on_each_member's_sign": {"agree": 3, "disagree": 0}, "on_each_pair's_order": {"agree": 3, "disagree": 0}, "mean_difference": 0.747, "mean_absolute_difference_as_percent_of_the_mean_size": 10.1, "mean_absolute_difference_in_changes_between_members_as_percent_of_their_mean_size": 0.6}, "HSE06 against r²SCAN+rVV10": {"on_each_member's_sign": {"agree": 3, "disagree": 0}, "on_each_pair's_order": {"agree": 3, "disagree": 0}, "mean_difference": 0.727, "mean_absolute_difference_as_percent_of_the_mean_size": 9.8, "mean_absolute_difference_in_changes_between_members_as_percent_of_their_mean_size": 6.7}}}, {"quantity": "the mean surface stress, in N/m", "methods_and_checks": ["Single points, in VASP unless another code is named, on r²SCAN+rVV10 structures that the learned potential PET-MAD searched, at 0 K with static nuclei. One-shot HSE06 is HSE06's energy and levels on r²SCAN+rVV10's orbitals, without self-consistency. It hasn't been checked against measurements. A search with twice the effort, from another seed, found a lower form, by over 0.02 J/m², in 0 of 40 bare films that keep their phase. The largest gain was 0.00 J/m², or 0% of their mean surface energy. The records give the forms so found, but a film with no such start may have missed as much."], "members": [{"member": "HfO2", "r²SCAN+rVV10": -1.8}, {"member": "ZrO2", "note": "A film that we count as having left this phase is 0.10 J/m² lower in r²SCAN+rVV10. ZrO2's free Pbcn crystal isn't quite a minimum in r²SCAN+rVV10. Any faces with which it leaves its phase are passed over, so its faces needn't be those that it has at other thicknesses.", "r²SCAN+rVV10": -1.7}, {"member": "Hf0.5Zr0.5O2", "r²SCAN+rVV10": -1.58}]}]}